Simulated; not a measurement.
{"formula": "AgCl", "space_group": "Fm-3m", "property": "relaxed structure and ground state", "method": {"name": "PBE", "program": "dft", "in_general": "The crystal is relaxed with density functional theory in a plane-wave PAW code, using PBE, a GGA functional, with spin. DFT starts from a learned potential's guess (PET-MAD or PET-OMat) where that lies near the starting structure, and from the starting structure too where the guess goes far. A few collinear magnetic orders are tried wherever a moment survives, and the relaxation keeps the starting symmetry unless such an order lowers it. All this is at 0 K, for perfectly ordered crystals, without zero-point energy, spin–orbit coupling, a Hubbard U or long-range dispersion forces."}, "values": {"volume_Å3_per_atom": 22.09, "density_g_per_cm3": 5.39, "formation_energy_eV_per_atom": -0.452, "band_gap_eV": 0.92, "least_direct_gap_eV": 2.89, "magnetic_order": "none"}, "structure": {"cell": {"a": 5.612}, "sites": [["Ag", "4a", 0, 0, 0], ["Cl", "4b", 0.5, 0.5, 0.5]], "relaxed_in": "PBE", "starting_structure": "a measured one from the Crystallography Open Database", "before_relaxation": {"space_group": "Fm-3m", "cell": {"a": 5.546}, "sites": [["Ag", "4a", 0, 0, 0], ["Cl", "4b", 0.5, 0.5, 0.5]]}}, "measured": ["Measured at an unlisted temperature: a = 5.546 Å (Hull and Keen, Physical Review B, 1999; COD 9011666). The relaxed volume is 3.6% larger."], "notes_on_the_results": {"notes": ["Relaxed AgCl: space group Fm-3m, 2 atoms in the primitive cell, 22.09 Å³ per atom, 5.39 g/cm³", "Neighbours: Ag has 6 Cl at 2.81 Å [AgCl₆ octahedron]. Cl has 6 Ag at 2.81 Å. The shortest Ag–Ag distance is 3.97 Å.", "Formation energy: −0.452 eV per atom, from fcc Ag (space group Fm-3m) and Cl₂ molecules.", "Magnetism: no moments. No lower state came from starting with parallel or opposed spins.", "Band gap (PBE): 0.92 eV, indirect, from L to Γ. The least direct gap is 2.89 eV, at a point near k = (0.11, 0.11, 0). Here k is in the reciprocal axes of the conventional cell."]}, "run_times": {"this_calculation": ["PBE single point, 6 runs: from 1 s (2 atoms, 6×6×6 k-mesh, spin-polarised) to 3 s (4 atoms, 256 k-points, spin-polarised, light settings) on 4 vCPUs, summing to 8 s.", "PBE relaxation (2 atoms, 432 k-points, 4 steps): 2 s on 4 vCPUs (Intel Xeon).", "PBE single point with band energies, 3 runs (2 atoms, 8×8×8 k-mesh): from 1 s (bands at 11 k-points) to 4 s (bands at 108 k-points) on 4 vCPUs (Intel Xeon), summing to 7 s.", "Together these used 68 vCPU-seconds."]}}